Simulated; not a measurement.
{"material": "amorphous Si₆₂Ca₃₈ oxide", "nominal_atomic_percent": {"Ca": 14.5, "O": 61.83, "Si": 23.66}, "how_its_cells_were_made": "The learned potential PET-MAD-S 1.6 cooled 6 melts of about 101 atoms (starting temperature 3200 to 4200 K) at 71 to 92 K/ps, with its pressure corrected to DFT's, to 45% of their starting temperature, and then to 300 K in a few ps. VASP, in r²SCAN+rVV10 without spin, then relaxed each glass's atoms and volume at 0 K. Springs kept the hot anions from pairing. So fast a quench leaves more disorder than a real glass has, and the composition may really crystallise or unmix.", "cell": "Number 2 of 6. One cell's values scatter about the glass's.", "atoms_in_the_cell": {"Ca": 14, "O": 62, "Si": 24}, "structure": {"method": "A learned potential's quench, last relaxed in r²SCAN+rVV10 by our DFT code.", "cubic_cell_side_angstrom": 11.124, "positions_angstrom": {"Ca": [[9.24, 5.58, 4.94], [3.53, 1.2, 2.63], [5.48, 10.24, 6.64], [4.61, 7.11, 3.96], [8.87, 2.13, 4.95], [9.23, 3.03, 10.82], [1.14, 6.98, 3.3], [7.73, 9.18, 9.37], [6.36, 10.31, 3.21], [4.16, 5.37, 8.95], [6.91, 1.61, 8.37], [11.05, 9.37, 10.34], [5.0, 2.74, 11.05], [8.68, 8.07, 1.41]], "O": [[4.8, 1.17, 7.28], [4.61, 9.5, 11.0], [1.87, 3.76, 5.59], [11.08, 7.42, 8.69], [5.61, 1.04, 1.52], [2.2, 7.73, 7.55], [0.9, 2.93, 0.42], [1.66, 3.4, 3.03], [5.2, 4.98, 10.95], [8.77, 7.94, 5.54], [9.02, 5.9, 8.34], [1.72, 0.56, 1.56], [7.16, 5.64, 1.71], [3.08, 5.47, 3.79], [7.34, 3.07, 1.38], [10.33, 0.39, 3.46], [7.46, 1.47, 10.68], [1.66, 5.26, 1.1], [3.96, 2.88, 4.35], [3.86, 9.48, 8.58], [0.99, 5.22, 7.51], [8.34, 0.82, 6.86], [0.34, 5.9, 5.07], [6.91, 8.38, 7.45], [4.32, 3.16, 8.93], [8.14, 0.64, 2.14], [8.35, 3.33, 8.75], [9.67, 7.07, 3.21], [10.79, 1.24, 7.99], [7.13, 9.59, 0.65], [4.45, 5.88, 6.7], [10.51, 10.9, 5.97], [9.2, 7.77, 10.35], [6.5, 1.7, 4.42], [6.02, 3.76, 5.96], [8.46, 9.43, 3.36], [9.57, 10.15, 8.52], [3.4, 3.1, 1.22], [10.71, 5.54, 10.47], [5.9, 4.14, 3.39], [7.77, 5.19, 10.42], [3.15, 9.76, 6.21], [1.37, 10.24, 8.22], [10.94, 9.01, 4.28], [6.48, 5.16, 8.1], [3.99, 0.75, 9.8], [0.82, 0.59, 10.2], [4.23, 10.68, 4.06], [2.23, 1.66, 8.1], [10.05, 9.89, 1.18], [0.81, 7.65, 0.5], [2.74, 8.41, 3.98], [2.02, 6.16, 9.68], [6.16, 8.68, 5.0], [6.93, 6.23, 5.71], [8.54, 4.01, 3.52], [1.63, 10.87, 4.43], [10.28, 3.77, 5.96], [6.28, 7.35, 10.97], [5.38, 8.32, 2.19], [6.11, 10.62, 8.97], [10.28, 1.3, 0.98]], "Si": [[7.11, 1.39, 1.12], [3.84, 1.74, 8.4], [2.94, 9.88, 4.56], [4.69, 10.4, 9.66], [6.5, 5.78, 0.2], [5.6, 3.0, 4.56], [0.54, 4.61, 6.01], [0.04, 10.6, 4.54], [5.88, 5.27, 6.56], [1.96, 3.69, 1.44], [5.79, 8.71, 0.71], [2.57, 9.3, 7.63], [7.29, 4.21, 2.56], [2.69, 3.98, 4.21], [9.9, 6.63, 9.51], [1.29, 6.6, 8.24], [1.05, 0.71, 8.59], [9.71, 0.13, 7.37], [7.17, 7.88, 5.98], [0.77, 1.29, 0.58], [9.42, 8.4, 4.1], [1.04, 6.2, 11.06], [9.68, 0.08, 1.97], [7.89, 4.83, 8.82]]}}, "density": {"method": "The volume that VASP's r²SCAN+rVV10 gave after the learned potential's quench.", "known_error": "It was 4% from the measured density (root mean square) in 45 oxide glasses and dense films.", "g_per_cm3": 2.69}, "thermal_conductivity": {"method": "Calculated by the harmonic theory of Allen and Feldman, in r²SCAN+rVV10 without spin, by our plane-wave PAW DFT code. That relaxed the cell's atoms again at its volume, to 0.003 eV/Å, and found its force constants by perturbation theory, at 500 eV and Γ. They were interpolated to 4×4×4 wavevectors, with the long-ranged forces of the Born charges. A mode's diffusivity sums its couplings to the others by the heat flux, and we gave that sum's delta function a Gaussian's standard deviation of 1.3 meV, which is four spacings of the lower half of the modes. The modes have Bose–Einstein statistics, and the structure is frozen at every temperature. Anharmonicity, the long free paths of sound waves, any electrons' heat and a film's interfaces are left out.", "known_error": "It usually reads low, and it failed its check on films. For about 55 bulk oxide glasses at room temperature, it gave a median 0.8 of the measured value, and 0.65 to 1.1 for eight in ten. About a quarter of those were measured as diffusivities, which we multiplied by our own heat capacities. For 19 oxide and nitride films the median was 0.8 too, but that range was 0.5 to 1.6, and it predicted the changes between one laboratory's films no better than assuming none. In–Zn and In–Ga–Zn oxides read 0.45 to 0.75, and no oxide of Hf or Zr could be checked. Other temperatures are nearly unchecked, and the cold values can be much lower still, as Si₃N₄'s was at 100 K.", "at_300_k_w_per_m_k": 0.817, "along_x_y_and_z_at_300_k_w_per_m_k": [0.817, 0.727, 0.906], "by_temperature_w_per_m_k": {"100 K": 0.426, "150 K": 0.584, "200 K": 0.689, "250 K": 0.762, "300 K": 0.817, "400 K": 0.89, "500 K": 0.936, "600 K": 0.966}}, "dielectric_response": {"method": "Perturbation theory in r²SCAN+rVV10 by our DFT code, on a shifted 2×2×2 mesh, with the ions' part from the harmonic modes at Γ. One soft mode can dominate that part in a cell.", "known_error": "These weren't themselves checked against measurements. In 356 oxide cells both constants were a median 2% above those of a method in VASP, whose static constant erred by about 25% against measured oxides. That one was 1.6 to 1.8 times too high for five of nine films with much La or Zr, and only 0.4 to 0.6 of the four highest measured constants, those of Nb₂O₅, SrTa₂O₆, LaLuO₃ and a bismuth borate.", "electronic_dielectric_constant": 2.55, "static_dielectric_constant": 7.15, "mean_born_charges_e": {"Ca": 2.34, "O": -1.73, "Si": 3.1}}, "run_times": ["r²SCAN+rVV10 relaxation, perturbation theory with a field and Allen–Feldman sums in our DFT code (100 atoms): 447 s on 16 vCPUs (AMD EPYC)."]}